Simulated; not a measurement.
{"formula": "C11H10O3", "space_group": "P2_1", "property": "relaxed structure and formation energy", "method": {"name": "r²SCAN+rVV10", "program": "dft", "known_error": "On molecular and organic crystals with hydrogen in our tests, none with a Hubbard U, it put 14 formation energies 0.1 eV per atom below their measured enthalpies, and made volumes 5% too small, on average. Its competing phases and elements may have used any of our builds. Put on one zero, their energies agreed within 0.13 meV per atom in nine of ten, but about one magnetic run in fifty ended in another state."}, "notes": ["The hull is built from a list of measured and predicted phases of these elements, in the same method. Most of those were relaxed by a learned potential and then loosely by DFT, which in a few left the potential's cell as it was.", "The formation energy leaves out zero-point energy, which matters with so much hydrogen.", "The cohesive energy is relative to free atoms, and not to free molecules.", "An organic compound can lie far above the hull and still keep, since its bonds change only over high barriers.", "The groups are judged by their atoms' distances, and leave out bonds to metals.", "A label such as C1 counts that element's sites, in the structure's order.", "The formation energy is relative to graphite, H₂ molecules and O₂ molecules.", "Our list of phases has no other structure of this formula, so none was compared.", "In a crystal of molecules, the gap in r²SCAN+rVV10 was typically 35 to 45% narrower than by G₀W₀ in our tests."], "values": {"formation_energy_eV_per_atom": -0.22, "energy_above_hull_meV_per_atom": 234, "cohesive_energy_eV_per_atom": 5.08, "band_gap_eV": 2.0, "gap_is_direct": false, "least_direct_gap_eV": 2.03, "density_g_per_cm3": 1.43, "volume_Å3_per_atom": 9.18, "magnetic_order": "none", "covalent_groups_of_non_metals_per_formula_unit": {"C11H10O3": 1}, "dimensions_of_bonding": 0, "is_polar": true, "nearest_neighbours_Å": {"C–H": 1.08, "C–O": 1.21, "C–C": 1.35}, "neighbours": {"C1": "1 O at 1.23 Å and 2 C at 1.45 and 1.54 Å", "C2, C3, C4, C5, C8, C9 and C11": "1 H at 1.08 to 1.09 Å and 2 C at 1.35 to 1.45 Å (C–C–C 120 to 127°)", "C6": "2 O at 1.21 and 1.32 Å (125° apart) and 1 C at 1.54 Å", "C7": "3 C (2 at 1.41 and 1 at 1.44 Å)", "C10": "3 H at 1.09 Å and 1 O at 1.44 Å", "H1, H2, H3, H4, H5, H6, H7, H8, H9 and H10": "1 C at 1.08 to 1.09 Å", "O1 and O3": "1 C at 1.21 to 1.23 Å", "O2": "2 C at 1.32 and 1.44 Å (116° apart)"}, "lowest_mixture_of_other_formulas": [{"formula": "C", "share_of_atoms": 0.417}, {"formula": "H2O", "space_group": "R-3", "share_of_atoms": 0.375, "formation_energy_eV_per_atom": -1.067, "structure_is_from": "the Materials Project"}, {"formula": "CH4", "space_group": "I-43m", "share_of_atoms": 0.208, "formation_energy_eV_per_atom": -0.258, "structure_is_from": "the Materials Project"}], "energy_above_that_mixture_meV_per_atom": 234}, "measured": ["Measured at 173 K: a = 7.111 Å, b = 6.538 Å, c = 10.511 Å and β = 99.53° (Nachtsheim and Bolte, Acta Crystallographica E, 2007; COD 2213859). The relaxed volume is 8.6% smaller. In the measured cell, the relaxed fractional coordinates put every atom but H within 0.12 Å of its measured place, and every H within 0.32 Å. A measured place of H is often rough, above all where it was found with X-rays, which hardly see H and put it too near the atom that it is bonded to.", "Measured: volume 10.04 Å³/atom (173 K, diffraction)."], "structure": {"cell": {"a": 7.107, "b": 6.103, "c": 10.294, "beta": 99.34}, "sites": [["C", "2a", 0.0067, 0.0001, 0.0682], ["C", "2a", 0.0017, 0.5, 0.7923], ["C", "2a", 0.058, 0.5159, 0.5076], ["C", "2a", 0.0956, 0.5032, 0.3801], ["C", "2a", 0.1714, 0.481, 0.75], ["C", "2a", 0.2097, 0.9963, 0.0342], ["C", "2a", 0.2024, 0.4715, 0.615], ["C", "2a", 0.2764, 0.4428, 0.3565], ["C", "2a", 0.3842, 0.4126, 0.5898], ["C", "2a", 0.3901, 0.9841, 0.8632], ["C", "2a", 0.4201, 0.3972, 0.4616], ["H", "2a", -0.0144, 0.5377, 0.297], ["H", "2a", 0.0834, 0.0607, 0.4752], ["H", "2a", 0.1325, 0.0081, 0.2744], ["H", "2a", 0.2981, 0.4667, 0.8247], ["H", "2a", 0.301, 0.4314, 0.2555], ["H", "2a", 0.3592, 0.9915, 0.7563], ["H", "2a", 0.4794, 0.1216, 0.9023], ["H", "2a", 0.4607, 0.8304, 0.8955], ["H", "2a", 0.4389, 0.8506, 0.5556], ["H", "2a", 0.4966, 0.3815, 0.6723], ["O", "2a", 0.1309, 0.4998, 0.0206], ["O", "2a", 0.2066, 0.9955, 0.9054], ["O", "2a", 0.3533, 0.9928, 0.116]], "relaxed_in": "r²SCAN+rVV10", "before_relaxation": {"source": "a measured one from the Crystallography Open Database", "space_group": "P2_1", "cell": {"a": 7.111, "b": 6.538, "c": 10.511, "beta": 99.53}, "sites": [["C", "2a", 0.0003, 0, 0.0698], ["C", "2a", 0.0092, 0.5041, 0.7914], ["C", "2a", 0.0656, 0.5319, 0.5122], ["C", "2a", 0.0998, 0.517, 0.3845], ["C", "2a", 0.1767, 0.4816, 0.7504], ["C", "2a", 0.2039, 0.9969, 0.0357], ["C", "2a", 0.2074, 0.4748, 0.6152], ["C", "2a", 0.2741, 0.4434, 0.361], ["C", "2a", 0.3823, 0.4014, 0.5884], ["C", "2a", 0.3853, 0.9781, 0.8668], ["C", "2a", 0.415, 0.386, 0.462], ["H", "2a", 0.0044, 0.557, 0.3147], ["H", "2a", 0.0539, 0.0807, 0.4713], ["H", "2a", 0.1041, 0.0228, 0.2695], ["H", "2a", 0.2866, 0.4687, 0.8149], ["H", "2a", 0.2969, 0.4322, 0.2747], ["H", "2a", 0.3667, 0.9525, 0.7737], ["H", "2a", 0.4548, 0.1067, 0.8861], ["H", "2a", 0.4586, 0.8655, 0.9124], ["H", "2a", 0.4662, 0.8362, 0.5551], ["H", "2a", 0.4793, 0.3618, 0.6574], ["O", "2a", 0.1377, 0.5, 0.0165], ["O", "2a", 0.1994, 0.9921, 0.9089], ["O", "2a", 0.3471, 0.9945, 0.1154]]}}, "notes_on_the_results": {"notes": ["DFT reaches this structure both by itself and after a learned potential has taken the relaxation's first steps. No distortion of lower symmetry was looked for, except any that an order of spins or orbitals brings, so the crystal may be unstable against one.", "Its volume ends 9% smaller and its cell's b ends 7% shorter than in the measured structure from which it began. The calculation leaves out thermal and zero-point expansion.", "The strongest bonds, judged by their lengths, form separate C₁₁H₁₀O₃ groups, and the shortest contact between those is H–O at 2.31 Å. Between atoms other than H it is C–O at 3.08 Å.", "No moments survive from a start with parallel spins.", "The band gap is indirect, from the zone-boundary point k = (0, 0, 0.5) to Γ. The least direct gap lies at the zone-boundary point k = (0, 0, 0.5). Here k is in the reciprocal axes of the conventional cell."]}, "run_times": {"relaxation_and_ground_state": ["The learned potential PET-MAD, first guess at the structure, which DFT may not use (48 atoms): 33 s on 4 vCPUs (AMD EPYC).", "r²SCAN+rVV10 single point, 2 runs (48 atoms, 24 k-points, spin-polarised): 9 to 15 s each on 16 vCPUs.", "r²SCAN+rVV10 relaxation, 5 runs (48 atoms): from 14 s (24 k-points, 2 steps) to 39 s (24 k-points, 15 steps) on 16 vCPUs (Intel Xeon), summing to 2.2 min.", "r²SCAN+rVV10 single point with band energies, 2 runs (48 atoms, 24 k-points): 14 s (bands at 21 k-points) and 38 s (bands at 76 k-points) on 16 vCPUs (Intel Xeon).", "Together these used 58 vCPU-minutes."]}}